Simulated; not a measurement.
{"formula": "MgBe2Te3", "space_group": "Cc", "property": "point defect", "of": {"defect": "interstitial Mg"}, "method": {"name": "r²SCAN+rVV10 supercell at one k-point, searched from several starting structures in PBEsol, corrected for its size, and set against HSE06's band edges", "program": "VASP 6.6.1, with our DFT code for the band edges and the permittivity, and pydefect 0.10.1 for the correction"}, "notes": ["Charges from +2 to −2 were calculated, in a supercell of 48 atoms whose images lie 11.0 Å apart. There, at one mean-value k-point, away from Γ, VASP relaxed twelve defect structures with PBEsol, and then, with r²SCAN+rVV10, the best at each charge that the defect held. A relaxation stops, often at its first step in the second functional, once it is predicted to gain under 4 meV more in the first or 8 meV in the second, and that gain is counted. One that runs out of steps may have up to 50 meV left. The size correction (after Kumagai and Oba) uses a static permittivity of 8.2 to 8.3 by axis.", "Only its likeliest places were calculated, so a lower one may have been missed. Only the nearest neighbours are listed, so longer bonds may be left out. HSE06 often makes so wide a gap too narrow, by a few tenths of an eV or, in the widest, by over 2 eV, so levels may lie further from one edge or both than is given, and one just inside the true gap may be missed. The edges' error also passes into the formation energies of charged states, and of those with a shallow or localised carrier.", "The remaining notes are on the crystal's structure and ground state.", "The gap in r²SCAN+rVV10 is typically 20 to 30% too narrow, by our tests.", "With spin–orbit coupling a gap in r²SCAN+rVV10 is usually too narrow, so it needn't be nearer the real one than the gap without."], "caution": "Some of these results are doubtful; see the notes after them.", "values": {"host_band_gap_eV": 2.76, "stable_charges": null, "transition_levels": [{"charges": "+2/+1", "above_valence_band_eV": 2.0, "below_conduction_band_eV": 0.76}, {"charges": "+1/0", "above_valence_band_eV": null, "below_conduction_band_eV": null}], "formation_energy_with_fermi_level_at_valence_band_top_eV": {"+2": -0.06, "+1": 1.94, "0": null}, "formation_energy_with_fermi_level_in_mid_gap_eV": 2.7, "growth_for_these_energies": {"favours_the_defect": "most", "chemical_potentials_from_elements_at_0_K_eV": {"Mg": -1.14}, "in_equilibrium_with": ["the phases into which the crystal would decompose, in its place", "elemental Be", "solid BeTe from the Materials Project", "solid MgTe from the Materials Project"]}, "opposite_growth": {"chemical_potentials_from_elements_at_0_K_eV": {"Mg": -1.97}, "in_equilibrium_with": ["the phases into which the crystal would decompose, in its place", "solid MgTe from the Materials Project", "solid MgTe₂ from the Materials Project"], "adds_to_formation_energy_eV": 0.83}, "unpaired_electrons": {"+2": 0, "+1": 1, "0": 0}, "capture_of_a_carrier": {"charge_before": 1, "captures": "hole", "zero_phonon_line_eV": 2.0, "relaxation_energy_eV": 0.13, "mean_phonon_energy_meV": null, "huang_rhys_factor": null, "classical_barrier_to_nonradiative_capture_eV": null, "emission_peak_if_radiative_eV": 1.87, "emission_width_at_300_K_eV": 0.19}}, "structure": {"cell": {"a": 7.219, "b": 12.614, "c": 7.152, "beta": 108.58}, "sites": [["Mg", "4a", 0, 0.0862, 0], ["Be", "4a", 0.0011, 0.4165, 0.9937], ["Be", "4a", 0.497, 0.2427, 0.9929], ["Te", "4a", 0.3554, 0.3986, 0.0976], ["Te", "4a", 0.3602, 0.233, 0.6262], ["Te", "4a", 0.4034, 0.08, 0.1295]], "relaxed_in": "r²SCAN+rVV10", "starting_structure": "a calculated one from the Alexandria database"}, "ground_state": {"method": "r²SCAN+rVV10", "program": "our DFT code", "energy_above_hull_meV_per_atom": 45, "magnetic_order": "none"}, "notes_on_the_results": {"notes": ["Aligned by the mean electrostatic potential, HSE06's valence-band top lies 0.28 eV below r²SCAN+rVV10's, and its conduction-band bottom 0.11 eV above r²SCAN+rVV10's, whose gap is 2.37 eV with the supercell's settings. These values leave out spin–orbit coupling, which narrows the ground state's gap by 0.26 eV. Unless it is said below, a deep level stays put while those edges move, so its depth changes by that edge's shift.", "At a charge of +2, it has 3 Be at 2.68 to 2.71 Å, 6 Te at 2.88 to 3.01 Å and 1 Mg at 2.89 Å. At a charge of +1, with one unpaired electron and 34% of the atoms' spin on one Mg, it has 3 Be at 2.64 to 2.69 Å, 1 Mg at 2.84 Å and 6 Te at 2.89 to 3.03 Å. At a charge of −1, with one unpaired electron, it has 2 Be at 2.47 to 2.83 Å, 2 Te at 2.70 to 2.93 Å and 3 Mg at 2.94 to 3.19 Å, and one Mg atom has moved 1.6 Å towards it.", "At a charge of 0 it or the atoms near it can rearrange, but the best such structure that was found misses being stable by 0.22 eV where it comes nearest: it has 2 Be at 2.45 to 2.97 Å, 4 Te at 2.75 to 2.94 Å and 2 Mg at 2.95 to 3.17 Å.", "These energies put the crystal 45 meV per atom above its competing phases of other formulas, so it is taken as level with them, which narrows the chemical potentials' range or fixes them. From its element at 0 K, whatever else that would form, it costs 1.14 eV less.", "At a charge of +1 the defect can capture a hole from the valence-band top, which frees 2.00 eV. The atoms then move, by 1.3 amu^½ Å in mass-weighted distance, and give 0.13 eV to phonons, so the emission peaks at 1.87 eV. Of that relaxation, 0.06 eV is the correction for the cell's size, mostly for the ions' polarisation beyond it. The motion and its forces are only those within the cell. They relax too little within the cell for the phonons' energy to be told from noise, but by a classical estimate the band is 0.19 eV wide at half its height at 300 K. As it came, that energy is 44 meV, for a Huang–Rhys factor of 2.9, which is only for information. The two states' parabolas cross 6.9 eV up, which is the classical barrier to capture without light. Any error in HSE06's gap passes into these energies. With so little relaxation the barrier can't be told from noise either. In our tests in GaN, this method's emission peaks were 0.15 to 0.9 eV too low.", "At a charge of −1 the defect has more electrons than its kind usually holds. The extra electrons may be trapped on the host's atoms beside it, and no run shows whether they would be lower if trapped far away.", "The closed shell at a charge of 0 came out unstable beside a stable open one, from whose structure it wasn't started. So a lower form or spin of it may have been missed, and its energy and levels aren't settled. A charge more negative than 0 would be unusual for this defect, and isn't counted. Whether a charge more negative than 0 is stable isn't known, since that turns on an energy that this method can't give.", "These numbers aren't settled, and are only for information. The charges that came out stable are +2, +1 and −1. With the Fermi level at the valence-band top, the formation energy came out at 4.50 eV at a charge of 0, 6.63 eV at −1 and 9.57 eV at −2. Counted from the valence-band top, the runs put the level (+1/−1) at 2.34 eV.", "With the Fermi level less than 0.03 eV above the valence-band top its energy is below zero, so it would form until it had pushed the Fermi level back."], "on_the_method": {"known_error": "This sort of defect wasn't checked systematically, but donors' levels deeper than 0.1 eV were 0.4 eV from measured ones on average, and anion vacancies' 0.6 eV; formation energies were 0.5 eV off for Schottky and Frenkel pairs, nearly all in halides, and a like calculation of neutral oxygen vacancies was 0.8 eV off."}}, "run_times": {"this_property": ["Our DFT code, r²SCAN single point, 2 runs (12 atoms): 15 s (36 k-points) and 30 s (135 k-points) on 4 vCPUs (AMD EPYC).", "Our DFT code, r²SCAN single point with band energies (12 atoms, 36 k-points, bands at 79 k-points): 15 s on 16 vCPUs (AMD EPYC).", "Our DFT code, r²SCAN single point with band energies, 2 runs (12 atoms, 36 k-points): 17 s (bands at 8 k-points) and 21 s (bands at 20 k-points) on 4 vCPUs (AMD EPYC).", "Our DFT code, HSE06 single point with band energies (12 atoms, 36 k-points, bands at 1 k-point): 4.2 min on 16 vCPUs (Intel Xeon).", "Our DFT code, r²SCAN single point with band energies (12 atoms, 4×4×4 k-mesh, bands at 4 k-points): 16 s on 4 vCPUs (Intel Xeon 6975P-C).", "Our DFT code, r²SCAN DFPT Γ-point phonons, permittivity and Born charges with their ground state (12 atoms, 60 k-points, further k-points of its own for the field's response): 6.7 min on 4 vCPUs (Intel Xeon Platinum 8488C).", "pydefect, finite-size charge corrections, 15 runs: 1 to 2 s each on 4 vCPUs, summing to 29 s.", "Its runs, timed or not, include those on the perfect crystal, and any on an element, but not those behind its hull of competing phases."]}}